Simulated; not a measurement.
{"material": "amorphous SiO₂/largely crystalline HfO₂ with an oxide layer of 75% Ti and 25% Ge", "family": "dipole layers between amorphous silica and largely crystalline hafnia", "design": {"dopant": "Ti", "codopant": "Ge", "share": 25}, "added_cations_1e14_per_cm2": {"Ge": 1.81, "Ti": 5.44}, "method": "Learned potentials made this structure. NEP89 quenched the two films, and PET-MAD relaxed them, and then, with every mass set to 25 u, melted the middle of the stack at 5000 K, held it at 3200 K for 4.5 ps, cooled it to 1400 K in 9 ps and then to 100 K, and relaxed it. r²SCAN at 500 eV (PAW, Γ point, dipole correction) then relaxed it for up to 12 steps, towards 0.12 eV/Å. Atoms tagged 0 stayed where the potentials put them, and those tagged 2 moved as one body. The undoped stacks' and crystalline oxides' values were calculated beforehand in the DFT code, with the same PAW files. A threshold shift is the vacuum step of a blank, which is the same stack with a layer of HfO₂, less this stack's.", "check_against_measurements": "This method missed its check: for six elements, differences between mean shifts were 0.32 V off, where 0.25 was allowed and predicting no change gives 0.44. That supports a large change's direction, and not its size. The other quantities are unchecked. No measured shift was compared for Ge. Measured with Ti alone, in other stacks: about +0.25 V for 1 nm of its oxide (Maeng et al., Applied Physics Letters 96, 082905, 2010).", "limits": "There is no silicon channel, gate metal or fixed charge, and the layer was put at the interface by hand. The potentials have no explicit long-range electrostatics. PET-MAD's energies favour large dipoles more than r²SCAN's do, so it probably exaggerates differences between layers. The slab's free faces can set its gap. The melt's height is fixed by an assumed volume for each oxide, which the added thickness mostly repeats.", "note": "This is one small glass. Its step scatters from glass to glass by 0.6 to 1.2 V, depending on the layer, so only the mean of many is a prediction. A state's shares are as the DFT code divides it among the atoms, and another division would give other shares.", "zero_of_the_shifts": "The blank only adds HfO₂ to HfO₂, which should shift nothing, yet its vacuum step lies 0.26 ± 0.05 V from that of the stack with no layer, for an unknown cause. So the zero of these shifts is unsure by about that much, and those from the blank were mostly more negative than the measured ones. This layer's mean shift is negative from the blank and positive from the stack with no layer, so the calculation doesn't show which way it moves a threshold.", "threshold_shift_of_all_cells_V": {"mean": -0.078, "standard_error": 0.054, "cells": 124, "mean_from_the_stack_with_no_layer": 0.187}, "r2SCAN": {"vacuum_step_hafnia_less_silica_eV": -1.929, "slab_gap_eV": 3.198, "highest_filled_state_shares": {"O": 0.95, "Si": 0.01, "Hf": 0.03, "Ti": 0.01, "Ge": 0.0}, "lowest_empty_state_shares": {"O": 0.18, "Si": 0.0, "Hf": 0.04, "Ti": 0.78, "Ge": 0.0}, "threshold_shift_V": 0.827, "largest_force_left_eV_per_angstrom": 0.87, "dopants": {"Ge": {"effective_coordination_number": 3.99, "oxygen_bond_angstrom": 1.752, "share_of_its_oxygens_on_Si": 0.38, "share_of_its_oxygens_on_Hf": 0.38}, "Ti": {"effective_coordination_number": 4.35, "oxygen_bond_angstrom": 1.863, "share_of_its_oxygens_on_Si": 0.17, "share_of_its_oxygens_on_Hf": 0.71}}, "Si_O_Si_bridges": 44, "oxygens_on_one_Si": 8, "O_O_bonds": 0}, "structure_from_the_learned_potentials": {"cell_angstrom": [10.5, 10.5, 29.0], "elements": "O Si O Si O O Si Si O Si O Si O O O O Si O O O O Si Si O O O Si O O O O O Si O O O O Si O O O O Si O O Si Si Si O O O Si O O Si O O O O O O Si Si O O O O O Si Si Si Si O O O O O Hf O Hf O Hf O O O O Hf O O O Hf O O O Hf Hf O O O O O Hf O O O Hf O O O O O Hf Hf Hf Hf Hf Hf O O Hf O O O O Hf Hf O Hf O O Hf O Hf O O O O Hf Hf Hf O O O O Ti O Ti O O O O Ti Ti O Ti O O O O Ti O O O O O O Ge Ge", "tags": "110001111000001110101000011001101010100010010100000011001001111111111100121211121111221212211211111221221222122112122122212212122222111122121211111111111111111111111111", "positions_angstrom": [[3.724, 4.529, 15.268], [6.803, 3.974, 10.767], [5.775, 4.204, 5.636], [0.482, 7.724, 6.279], [7.397, 4.171, 7.646], [5.492, 4.639, 10.108], [6.64, 10.429, 11.551], [4.139, 6.882, 11.767], [6.79, 4.168, 12.398], [7.151, 4.893, 6.199], [1.87, 5.605, 8.515], [2.647, 4.184, 8.525], [4.549, 8.046, 6.537], [10.038, 4.964, 7.511], [7.133, 2.704, 9.805], [7.7, 5.357, 10.254], [6.229, 6.14, 9.861], [0.224, 9.252, 5.735], [7.753, 7.558, 9.756], [6.677, 8.81, 7.65], [3.618, 2.508, 11.965], [1.114, 0.074, 6.188], [10.056, 5.0, 5.88], [2.691, 8.866, 8.44], [0.391, 0.531, 7.556], [3.459, 5.438, 17.835], [2.868, 3.92, 11.654], [0.072, 7.45, 7.855], [1.223, 1.496, 5.406], [10.158, 6.067, 10.022], [1.078, 9.047, 10.585], [8.544, 4.627, 5.375], [2.609, 9.094, 10.065], [0.797, 4.043, 5.399], [2.632, 3.765, 10.063], [3.434, 2.932, 5.69], [6.697, 10.036, 9.963], [5.918, 7.465, 7.168], [4.088, 4.281, 7.79], [10.306, 6.548, 5.397], [4.406, 7.718, 13.145], [8.363, 1.619, 7.741], [0.286, 5.98, 8.535], [8.816, 5.747, 12.366], [2.669, 10.062, 6.241], [7.499, 5.388, 13.283], [9.507, 0.617, 8.363], [7.537, 9.067, 8.996], [5.611, 6.534, 8.46], [2.092, 7.518, 6.227], [8.942, 9.605, 8.468], [4.738, 3.371, 6.593], [5.272, 0.625, 12.014], [9.737, 1.18, 9.887], [7.131, 2.637, 8.13], [1.788, 3.089, 7.653], [6.771, 6.804, 13.688], [5.706, 2.26, 7.364], [6.842, 6.506, 6.231], [7.099, 8.398, 18.04], [3.26, 7.775, 10.764], [9.394, 1.388, 11.487], [5.925, 8.212, 13.518], [5.646, 6.919, 11.137], [5.07, 1.82, 15.152], [7.865, 0.92, 11.815], [0.371, 8.357, 17.144], [3.258, 0.027, 10.527], [3.662, 0.863, 11.91], [8.895, 6.669, 10.869], [1.808, 2.898, 6.015], [3.081, 8.616, 6.875], [2.771, 0.257, 13.097], [2.097, 8.888, 23.621], [5.772, 0.014, 19.979], [5.597, 8.886, 23.617], [7.868, 2.605, 17.5], [7.53, 0.994, 19.139], [9.089, 0.042, 20.041], [3.848, 2.488, 23.183], [2.119, 5.187, 19.994], [6.326, 0.411, 15.577], [8.893, 5.33, 19.961], [5.939, 9.101, 14.854], [3.85, 3.958, 21.792], [7.349, 3.957, 21.801], [7.283, 6.897, 19.514], [2.106, 6.445, 23.565], [5.466, 6.537, 16.076], [0.347, 3.961, 21.804], [7.347, 2.484, 23.188], [10.319, 0.308, 12.317], [5.484, 7.874, 19.894], [9.097, 6.444, 23.572], [4.109, 1.703, 19.434], [1.891, 3.896, 18.337], [3.744, 10.485, 18.555], [0.388, 2.53, 17.792], [8.835, 2.55, 19.774], [2.101, 3.636, 23.613], [7.351, 1.232, 21.601], [2.203, 9.194, 17.856], [3.856, 6.486, 21.607], [0.34, 1.235, 21.606], [3.581, 2.77, 17.67], [5.6, 5.075, 22.089], [0.345, 9.206, 21.807], [7.35, 6.484, 21.61], [6.206, 0.239, 17.551], [3.846, 9.206, 21.8], [9.095, 3.635, 23.621], [0.163, 1.428, 19.515], [9.448, 1.861, 16.147], [3.849, 7.737, 23.194], [0.532, 7.359, 15.209], [0.347, 7.74, 23.201], [9.097, 5.076, 22.097], [9.233, 7.783, 19.171], [5.599, 1.192, 23.553], [7.348, 7.736, 23.197], [3.846, 1.231, 21.601], [0.539, 5.342, 17.918], [7.35, 9.204, 21.803], [5.599, 6.442, 23.567], [7.524, 3.898, 19.02], [0.346, 2.488, 23.191], [2.424, 7.027, 15.762], [5.598, 10.32, 22.084], [0.349, 6.487, 21.615], [9.095, 8.887, 23.625], [2.096, 10.323, 22.09], [5.595, 3.634, 23.614], [3.804, 6.649, 19.451], [1.212, 10.329, 19.146], [7.981, 1.128, 15.033], [2.011, 7.673, 19.38], [2.096, 1.196, 23.558], [9.096, 10.324, 22.091], [0.313, 6.509, 19.436], [2.1, 5.077, 22.091], [2.581, 9.872, 16.005], [9.094, 1.193, 23.564], [8.731, 7.574, 15.994], [10.109, 3.148, 14.768], [7.286, 6.296, 16.034], [0.143, 5.743, 14.284], [9.04, 8.756, 17.545], [7.48, 5.627, 17.752], [9.338, 8.07, 11.624], [5.866, 5.315, 19.854], [2.257, 2.048, 15.175], [5.374, 9.27, 18.548], [10.404, 4.104, 13.324], [2.138, 2.431, 19.775], [1.776, 0.31, 14.728], [8.9, 0.073, 17.556], [3.602, 5.369, 11.976], [0.756, 8.658, 13.69], [1.532, 3.968, 12.556], [3.724, 2.784, 15.777], [5.99, 2.553, 19.412], [0.134, 0.427, 15.43], [9.576, 2.903, 12.014], [4.028, 8.09, 17.916], [7.762, 4.943, 14.834], [6.732, 9.066, 12.408], [3.784, 6.024, 16.168], [0.164, 9.108, 12.076]]}, "structure_after_r2SCAN": {"cell_angstrom": [10.5, 10.5, 29.0], "elements": "O Si O Si O O Si Si O Si O Si O O O O Si O O O O Si Si O O O Si O O O O O Si O O O O Si O O O O Si O O Si Si Si O O O Si O O Si O O O O O O Si Si O O O O O Si Si Si Si O O O O O Hf O Hf O Hf O O O O Hf O O O Hf O O O Hf Hf O O O O O Hf O O O Hf O O O O O Hf Hf Hf Hf Hf Hf O O Hf O O O O Hf Hf O Hf O O Hf O Hf O O O O Hf Hf Hf O O O O Ti O Ti O O O O Ti Ti O Ti O O O O Ti O O O O O O Ge Ge", "tags": "110001111000001110101000011001101010100010010100000011001001111111111100121211121111221212211211111221221222122112122122212212122222111122121211111111111111111111111111", "positions_angstrom": [[4.127, 4.044, 14.666], [6.766, 3.873, 10.672], [5.775, 4.204, 5.636], [0.482, 7.724, 6.279], [7.397, 4.171, 7.646], [5.324, 4.433, 10.139], [6.792, 10.272, 11.561], [4.112, 6.823, 11.744], [6.91, 4.066, 12.277], [7.151, 4.893, 6.199], [1.87, 5.605, 8.515], [2.647, 4.184, 8.525], [4.549, 8.046, 6.537], [10.038, 4.964, 7.511], [7.096, 2.575, 9.78], [7.537, 5.207, 10.035], [6.059, 5.896, 9.815], [0.224, 9.252, 5.735], [7.867, 7.628, 9.765], [6.677, 8.81, 7.65], [3.972, 2.456, 11.733], [1.114, 0.074, 6.188], [10.056, 5.0, 5.88], [2.691, 8.866, 8.44], [0.391, 0.531, 7.556], [3.77, 4.517, 17.25], [3.023, 3.783, 11.587], [0.072, 7.45, 7.855], [1.223, 1.496, 5.406], [10.169, 6.129, 10.015], [1.236, 9.283, 10.508], [8.544, 4.627, 5.375], [2.746, 9.129, 10.032], [0.797, 4.043, 5.399], [2.572, 3.71, 10.046], [3.434, 2.932, 5.69], [6.689, 10.013, 9.964], [5.918, 7.465, 7.168], [4.088, 4.281, 7.79], [10.306, 6.548, 5.397], [4.467, 7.596, 13.132], [8.363, 1.619, 7.741], [0.286, 5.98, 8.535], [8.706, 6.005, 12.09], [2.669, 10.062, 6.241], [7.62, 5.332, 13.042], [9.507, 0.617, 8.363], [7.537, 9.067, 8.996], [5.611, 6.534, 8.46], [2.092, 7.518, 6.227], [8.942, 9.605, 8.468], [4.738, 3.371, 6.593], [5.483, 0.506, 12.091], [9.804, 1.179, 9.86], [7.131, 2.637, 8.13], [1.788, 3.089, 7.653], [6.788, 6.591, 13.639], [5.706, 2.26, 7.364], [6.842, 6.506, 6.231], [7.499, 7.293, 17.542], [3.255, 7.792, 10.792], [9.506, 1.313, 11.453], [6.021, 8.021, 13.455], [5.59, 6.774, 11.072], [5.461, 1.44, 14.892], [8.045, 0.722, 11.801], [0.759, 7.71, 16.809], [3.565, -0.021, 10.426], [3.935, 0.827, 11.79], [9.014, 6.964, 10.801], [1.808, 2.898, 6.015], [3.081, 8.616, 6.875], [2.986, 0.254, 12.955], [2.463, 7.707, 23.147], [6.151, -1.155, 19.582], [5.963, 7.705, 23.143], [7.961, 1.625, 16.981], [7.854, -0.058, 18.889], [9.43, -1.176, 19.579], [4.214, 1.307, 22.709], [2.517, 4.087, 19.498], [6.765, 0.094, 15.513], [9.259, 4.231, 19.482], [6.09, 8.866, 14.821], [4.216, 2.777, 21.318], [7.715, 2.776, 21.327], [7.696, 5.826, 19.078], [2.472, 5.264, 23.092], [5.789, 5.799, 15.845], [0.712, 2.78, 21.33], [7.712, 1.303, 22.714], [10.548, 0.387, 12.309], [5.867, 6.752, 19.378], [9.462, 5.263, 23.098], [4.446, 0.721, 19.051], [2.245, 2.809, 17.819], [4.239, 9.544, 18.079], [0.664, 1.57, 17.445], [9.152, 1.483, 19.301], [2.466, 2.455, 23.139], [7.717, 0.05, 21.128], [2.655, 8.274, 17.471], [4.221, 5.305, 21.133], [0.705, 0.054, 21.132], [4.228, 2.027, 17.477], [5.966, 3.894, 21.615], [0.71, 8.025, 21.333], [7.716, 5.303, 21.136], [6.785, -0.81, 17.275], [4.212, 8.025, 21.326], [9.461, 2.454, 23.147], [0.476, 0.269, 19.004], [9.812, 1.15, 15.82], [4.214, 6.556, 22.72], [0.812, 7.003, 14.8], [0.713, 6.558, 22.727], [9.463, 3.895, 21.623], [9.633, 6.71, 18.717], [5.964, 0.011, 23.079], [7.713, 6.555, 22.723], [4.212, 0.05, 21.127], [0.925, 4.318, 17.439], [7.715, 8.022, 21.329], [5.964, 5.261, 23.093], [7.797, 2.865, 18.574], [0.711, 1.307, 22.717], [2.69, 6.49, 15.457], [5.964, 9.139, 21.61], [0.715, 5.306, 21.141], [9.461, 7.706, 23.151], [2.461, 9.142, 21.616], [5.96, 2.453, 23.14], [4.126, 5.587, 18.973], [1.767, 9.269, 18.967], [8.408, 0.31, 14.69], [2.367, 6.602, 18.9], [2.461, 0.015, 23.084], [9.461, 9.142, 21.617], [0.688, 5.414, 18.98], [2.466, 3.896, 21.617], [2.935, 9.266, 15.744], [9.459, 0.012, 23.09], [9.19, 7.076, 15.645], [10.38, 2.693, 14.739], [7.591, 5.773, 15.864], [0.34, 5.428, 13.851], [9.473, 7.986, 17.275], [7.834, 4.645, 17.321], [9.507, 8.316, 11.538], [6.267, 4.178, 19.386], [2.622, 1.709, 15.449], [5.791, 8.236, 18.09], [10.653, 3.671, 13.284], [2.476, 1.362, 19.258], [2.293, 0.023, 14.672], [9.515, -0.625, 17.302], [3.494, 5.334, 11.942], [1.109, 8.376, 13.394], [1.79, 3.449, 12.582], [4.244, 2.465, 15.601], [6.368, 1.461, 19.128], [0.585, -0.131, 15.086], [9.609, 2.85, 11.954], [4.375, 7.122, 17.494], [8.144, 4.737, 14.461], [6.823, 8.842, 12.31], [4.057, 5.442, 15.719], [0.405, 9.205, 12.023]]}, "run_times": ["melt and quench of 2 cells with the learned potential PET-MAD, 64 runs (168 atoms): 2,078 to 5,121 s each on 4 vCPUs (AMD EPYC, Intel Xeon).", "r²SCAN relaxation, 128 runs (168 atoms): 101 to 669 s each on 16 vCPUs (AMD EPYC, Intel Xeon).", "HSE06 single point, 4 runs (168 atoms): 376 to 597 s each on 16 vCPUs (AMD EPYC)."]}